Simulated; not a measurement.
{"formula": "Ba2AgAu2", "space_group": "Immm", "property": "electric field gradients and quadrupole couplings", "method": {"name": "r²SCAN", "program": "dft", "known_error": "These runs use's own PAW data, which differ from the ground state's."}, "notes": ["The gradients are for atoms at rest. Vzz is the tensor's principal value of largest size. A coupling is the size of eQVzz/h, for the isotope's tabulated quadrupole moment Q (Stone, IAEA, INDC(NDS)-0833, 2021).", "Spin–orbit coupling is left out, which can move the gradients at and beside Au. In our tests it moved some heavy elements' by next to nothing, and Bi's in Bi₂Se₃ by over half."], "caution": "Some of these results are doubtful; see the notes after them.", "structure": {"cell": {"a": 4.583, "b": 6.978, "c": 9.339}, "sites": [["Ba", "4i", 0, 0, 0.2921], ["Ag", "2b", 0, 0.5, 0.5], ["Au", "4g", 0, 0.2765, 0]], "relaxed_in": "r²SCAN", "starting_structure": "a calculated one from the Open Quantum Materials Database"}, "values": {"sites": {"Ba": {"Vzz_1e21_V_per_m2": 4.24, "asymmetry": 0.89, "isotope": "137Ba", "quadrupole_coupling_size_MHz": 24.2, "highest_NQR_line_MHz": 13.6}, "Ag": {"Vzz_1e21_V_per_m2": 10.7, "asymmetry": 0.37}, "Au": {"Vzz_1e21_V_per_m2": 22.8, "asymmetry": 0.02, "Vzz_axis": "along c", "isotope": "197Au", "quadrupole_coupling_size_MHz": 302, "highest_NQR_line_MHz": 151}}}, "ground_state": {"method": "r²SCAN", "program": "dft", "energy_above_hull_meV_per_atom": 53, "magnetic_order": "none"}, "notes_on_the_results": {"notes": ["By Löwdin's projections in the DFT code, Au's d orbitals hold 9.72 electrons, and dxy + dx²−y² − (dxz + dyz)/2 − dz² is +0.02, with z along the axis of Vzz. These counts move charge from anions to cations, so they compare only between sites with like neighbours, and to about 0.03 electron. A positive imbalance makes Vzz more positive, but uneven p orbitals, which aren't counted, often outweigh it.", "The gradient at Au is less sure than the known error says. Those of linear gold(I) were 11 to 38% too small, and those of square-planar gold(III) up to 1.9 mm/s off, most of all where the measured one is near zero.", "At Ba and Ag, a coarser mesh of k-points may change the gradient by up to a quarter, or by 0.04 × 10²¹ V/m² where it is small.", "Where the asymmetry is near 1, Vzz's sign and axis say little.", "The remaining notes are on the crystal's structure and ground state.", "Another structure of this formula, one from Alexandria in space group C2/m, lies 39 meV per atom below the crystal."]}, "run_times": {"this_property": ["r²SCAN single point with electric field gradients (5 atoms, 2,592 k-points): 46 s on 4 vCPUs (Intel Xeon).", "r²SCAN single point with electric field gradients on a coarser k-mesh as a check (5 atoms, 1,215 k-points): 24 s on 4 vCPUs (Intel Xeon).", "r²SCAN single point (5 atoms, 576 k-points): 24 s on 4 vCPUs (AMD EPYC).", "Together these used 6.3 vCPU-minutes."]}}